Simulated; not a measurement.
{"formula": "Mg3Pt2In", "space_group": "Fd-3m", "property": "electric field gradients and quadrupole couplings", "method": {"name": "r²SCAN", "program": "dft", "known_error": "These runs use's own PAW data, which differ from the ground state's."}, "notes": ["The gradients are for atoms at rest. Vzz is the tensor's principal value of largest size. A coupling is the size of eQVzz/h, for the isotope's tabulated quadrupole moment Q (Stone, IAEA, INDC(NDS)-0833, 2021).", "Spin–orbit coupling is left out, which can move the gradients at and beside Pt and In. In our tests it moved some heavy elements' by next to nothing, and Bi's in Bi₂Se₃ by over half.", "We haven't compared a gradient at Pt with measurement, so the known error doesn't cover it."], "caution": "Some of these results are doubtful; see the notes after them.", "values": {"sites": {"Mg": {"Vzz_1e21_V_per_m2": -2.92, "asymmetry": 0.24, "isotope": "25Mg", "quadrupole_coupling_size_MHz": 14.0, "highest_NQR_line_MHz": 4.16}, "Pt": {"Vzz_1e21_V_per_m2": -5.68, "asymmetry": 0.0, "Vzz_axis": "along ⟨111⟩"}, "In": {"Vzz_1e21_V_per_m2": -6.41, "asymmetry": 0.0, "isotope": "115In", "quadrupole_coupling_size_MHz": 120, "highest_NQR_line_MHz": 19.9}}}, "structure": {"origin_choice": 2, "cell": {"a": 12.197}, "sites": [["Mg", "48f", 0.426, 0.125, 0.125], ["Pt", "32e", 0.2255, 0.2255, 0.2255], ["In", "16c", 0, 0, 0]], "relaxed_in": "r²SCAN", "starting_structure": "a guess, made by putting other elements into another crystal's structure, and relaxing or resizing it with learned potentials"}, "ground_state": {"method": "r²SCAN", "program": "dft", "energy_above_hull_meV_per_atom": 37, "magnetic_order": "none"}, "notes_on_the_results": {"notes": ["At Pt, a coarser mesh of k-points changes the gradient by 10%.", "Among the atoms of Pt, Vzz lies along 4 different directions.", "By Löwdin's projections in the DFT code, Pt's d orbitals hold 9.36 electrons, and dxy + dx²−y² − (dxz + dyz)/2 − dz² is −0.02, with z along the axis of Vzz. These counts move charge from anions to cations, so they compare only between sites with like neighbours, and to about 0.03 electron. A positive imbalance makes Vzz more positive, but uneven p orbitals, which aren't counted, often outweigh it.", "The gradient at Pt is what is left of large parts that cancel.", "At Mg and In, a coarser mesh of k-points may change the gradient by up to a quarter, or by 0.04 × 10²¹ V/m² where it is small."]}, "run_times": {"this_property": ["r²SCAN single point with electric field gradients (24 atoms, 432 k-points): 91 s on 4 vCPUs (Intel Xeon).", "r²SCAN single point with electric field gradients on a coarser k-mesh as a check (24 atoms, 6×6×6 k-mesh): 26 s on 4 vCPUs (Intel Xeon).", "r²SCAN single point (24 atoms, 6×6×6 k-mesh): 73 s on 4 vCPUs (Intel Xeon).", "Together these used 13 vCPU-minutes."]}}